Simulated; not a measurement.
{"series": "Films of LaPd (space group Cmcm) with diffuse faces", "what_changes": "the face and the current's direction", "about": "These values are gathered from the members' own records, and the series may have further members that aren't given here. A pair of members is compared in the methods that have both. The methods disagree on it if two put it in opposite orders, each by more than any stated margin, and it's otherwise too close to tell if one is within that margin. Signs are counted likewise. A percentage is null where the mean size is within the margin. Agreement between methods doesn't show that they're right.", "quantities": [{"quantity": "the resistivity at 10 nm and 295 K, in µΩ cm", "methods_and_checks": ["Plane-wave PAW DFT, on perfect crystals, each at its functional's own 0 K lattice. Each film or square line is a flawless single crystal at 295 K, with the bulk's bands, and with walls that are assumed to scatter every electron diffusely. Grain boundaries, liners, surface states and confinement are left out, so the narrowest widths only show that model's limit. It's solved in the relaxation-time approximation, in which each state takes the transport time of the nearest patch of the Fermi surface in the bulk's full Boltzmann solution for scattering by phonons. A mean is over 192 evenly spread orientations, as for long grains in series. This model passed its lab check on elemental metals' films. With diffuse faces the main method differed from 16 measured rises in resistivity of thin single-crystal films, of 6 elemental metals and nearly all from one laboratory, by 39% on average (12 too low), where our limit for passing is 50%, and gave about half of the one magnet's. It differed from 12 less certain values by a factor of 1.5 on average. An earlier study of this model missed a stricter limit on more films. Lines are unchecked. No compound has a firm check. The indices count a conventional cell whose a, b and c are 3.97, 11.11 and 4.64 Å."], "members": [{"member": "(001), with the current along [100]", "r²SCAN": 28.5, "PBEsol": 26.1, "RPBE": 26.6, "r²SCAN with spin–orbit coupling": 28.8}, {"member": "(001), with the current at right angles to [100]", "r²SCAN": 41.8, "PBEsol": 37.0, "RPBE": 39.1, "r²SCAN with spin–orbit coupling": 43.1}, {"member": "(100), with the current along [001]", "r²SCAN": 20.0, "PBEsol": 18.7, "RPBE": 18.2, "r²SCAN with spin–orbit coupling": 20.3}, {"member": "(100), with the current at right angles to [001]", "r²SCAN": 36.4, "PBEsol": 32.3, "RPBE": 32.9, "r²SCAN with spin–orbit coupling": 37.4}, {"member": "(010), with the current along [100]", "r²SCAN": 27.4, "PBEsol": 24.9, "RPBE": 25.5, "r²SCAN with spin–orbit coupling": 27.8}, {"member": "(010), with the current at right angles to [100]", "r²SCAN": 21.6, "PBEsol": 20.1, "RPBE": 19.9, "r²SCAN with spin–orbit coupling": 21.9}, {"member": "(110), with the current along [001]", "r²SCAN": 20.4, "PBEsol": 19.1, "RPBE": 18.7, "r²SCAN with spin–orbit coupling": 20.8}, {"member": "(110), with the current at right angles to [001]", "r²SCAN": 36.8, "PBEsol": 32.6, "RPBE": 33.8, "r²SCAN with spin–orbit coupling": 37.8}, {"member": "(101), with the current along [10-1]", "r²SCAN": 26.7, "PBEsol": 24.5, "RPBE": 25.0, "r²SCAN with spin–orbit coupling": 27.1}, {"member": "(101), with the current at right angles to [10-1]", "r²SCAN": 40.0, "PBEsol": 35.3, "RPBE": 37.1, "r²SCAN with spin–orbit coupling": 41.2}, {"member": "(011), with the current along [100]", "r²SCAN": 28.4, "PBEsol": 26.0, "RPBE": 26.5, "r²SCAN with spin–orbit coupling": 28.7}, {"member": "(011), with the current at right angles to [100]", "r²SCAN": 37.5, "PBEsol": 33.3, "RPBE": 34.7, "r²SCAN with spin–orbit coupling": 38.6}, {"member": "(111), with the current along [1-10]", "r²SCAN": 38.6, "PBEsol": 34.2, "RPBE": 35.7, "r²SCAN with spin–orbit coupling": 39.7}, {"member": "(111), with the current at right angles to [1-10]", "r²SCAN": 26.2, "PBEsol": 24.1, "RPBE": 24.5, "r²SCAN with spin–orbit coupling": 26.7}], "agreement": {"margin": 0.3, "all methods": {"on_each_member's_sign": {"agree": 14, "disagree": 0}, "on_each_pair's_order": {"agree": 89, "disagree": 0, "too_close_to_tell": 2}}, "PBEsol against r²SCAN": {"on_each_member's_sign": {"agree": 14, "disagree": 0}, "on_each_pair's_order": {"agree": 89, "disagree": 0, "too_close_to_tell": 2}, "mean_difference": -3.01, "mean_absolute_difference_as_percent_of_the_mean_size": 9.8, "mean_absolute_difference_in_changes_between_members_as_percent_of_their_mean_size": 17.2}, "RPBE against r²SCAN": {"on_each_member's_sign": {"agree": 14, "disagree": 0}, "on_each_pair's_order": {"agree": 90, "disagree": 0, "too_close_to_tell": 1}, "mean_difference": -2.29, "mean_absolute_difference_as_percent_of_the_mean_size": 7.5, "mean_absolute_difference_in_changes_between_members_as_percent_of_their_mean_size": 8.0}, "r²SCAN with spin–orbit coupling against r²SCAN": {"on_each_member's_sign": {"agree": 14, "disagree": 0}, "on_each_pair's_order": {"agree": 90, "disagree": 0, "too_close_to_tell": 1}, "mean_difference": 0.686, "mean_absolute_difference_as_percent_of_the_mean_size": 2.2, "mean_absolute_difference_in_changes_between_members_as_percent_of_their_mean_size": 5.0}}}]}